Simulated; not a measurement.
{"material": "A free film of wurtzite (P6₃mc) AlN with (0001) faces, 6 layers of cations thick, in a 2×2 cell, at its crystal's own lattice, with 1 × (N³⁻ added on the polarisation's positive face and N³⁻ taken off on its negative one) in the cell", "series": ["A free film of wurtzite (P6₃mc) AlN with (0001) faces, in a 2×2 cell, at its crystal's own lattice, with 1 × (N³⁻ added on the polarisation's positive face and N³⁻ taken off on its negative one) in the cell. What changes is the thickness.", "A free film of a compound in the phase wurtzite (P6₃mc) with (0001) faces, 6 layers of cations thick, in a 2×2 cell, at its crystal's own lattice, with 1 × (N³⁻ added on the polarisation's positive face and N³⁻ taken off on its negative one) in the cell. What changes is the compound.", "A free film of wurtzite (P6₃mc) AlN with (0001) faces, 6 layers of cations thick, in a 2×2 cell, at its crystal's own lattice. What changes is what cancels the polarisation's bound charge."], "method": "Plane-wave PAW DFT in VASP 6.6.1, with static nuclei and a 600 eV cutoff, on a neutral periodic film of Al24N24 with 14 Å of vacuum and a dipole correction. It was cut from the crystal's r²SCAN+rVV10 structure (indexed on a cell of 3.102, 3.102 and 4.970 Å at 90.0°, 90.0° and 120.0°), with a face of 6.203 × 6.203 Å at 60.0°. Energies are on a 3×3 k-mesh. There is no vibrational energy, substrate or electrode. The learned potential PET-MAD, with an electrostatic term of ours, relaxed 738 arrangements of a face on 1 cut of the crystal, with the inside held, and then 12 whole films. With its steps, r²SCAN+rVV10 relaxed 1 structure. No larger cell was searched, and no other phase unless the film fell into it. Its cations were cut only as they can be in the face's smallest cell. Every atom was free, with no symmetry. The other functionals' values are single points on that structure and on its crystal's. By our own marks, a film keeps its phase if at most a twentieth of its middle layers' bonds break, as few are new, and as vectors they lie within 0.28 Å of the crystal's on average. A bond that moves by over 1.2 Å counts as broken.", "known_errors": ["We have no measured energy for this sort of ending.", "The crystals' ionisation energies in HSE06, one-shot or self-consistent, against 9 from photoemission on oxides and GaN: 7% off on average (our mark is 10%), and 3 are too large in size; the changes between them are 71% off (mark 50%), and 24 of 27 go the right way. This missed our marks.", "A search with twice the effort, from another seed, found a lower form, by over 0.02 J/m², in 3 of 34 films with an ending or moved ions that keep their phase. The largest gain was 0.09 J/m², or 8% of their mean surface energy.", "The records give the forms so found, but a film with no such start may have missed as much.", "In PBEsol, Quantum ESPRESSO's energies for each area differ from VASP's by 1.1% on average, in 82 of our bare films.", "On average over the 39 of our bare AlN films that had both, one-shot HSE06 differs from self-consistent HSE06 by 0.2% in the energy for each area, +0.12 eV (+1.9%) in the ionisation energy and +0.01 eV (+0.3%) in the gap."], "doubts": ["Some of these results are doubtful; see the notes after them."], "thickness_at_the_crystal's_density_nm": 1.49, "r²SCAN+rVV10_phase": "Of the 48 bonds that its middle has as cut, it has broken 0, and it has made 0 new. As vectors they lie 0.04 Å from the crystal's. The coordination there is 4.0. So it keeps its phase.", "energies": {"about": "The film's energy over that of its crystal, for the area of its two faces, so it's their mean.", "surface_energy_J_per_m2": {"r²SCAN+rVV10": 3.602, "r²SCAN": 3.403, "PBEsol": 3.213, "LDA": 3.361, "spread_as_percent_of_the_main_value": 11}, "the_compound's_usual_phase": "wurtzite (P6₃mc)", "the_film's_energy_over_that_phase's_crystal_meV_per_cation": {"r²SCAN+rVV10": 624.4, "r²SCAN": 589.8, "PBEsol": 557.0, "LDA": 582.5}, "energy_of_the_change_from_the_bare_film_eV": {"for": "each pair of charges", "r²SCAN+rVV10": -1.665, "r²SCAN": -1.781, "PBEsol": -1.657, "LDA": -1.456, "methods_agree_on_the_sign": "yes"}}, "r²SCAN+rVV10_stress": {"about": "The film's stress beyond its crystal's, as the mean of its two faces. It's positive where a face would shrink, and x is along the cell's first axis.", "surface_stress_N_per_m": {"xx": -0.75, "yy": -0.75, "xy": 0.0}}, "r²SCAN+rVV10_polarisation": {"the_crystal's_bound_charge_by_formal_charges": "2.84 e on each face of the cell (136 μC/cm²), positive on the top", "opposite_charge_of_the_moved_ions_e": 3, "cations'_mean_shift_against_the_anions_along_x_y_and_the_normal_A": {"in_the_crystal": [0.0, 0.0, 0.588], "in_the_film's_middle": [0.0, 0.0, 0.581]}, "about_that_shift": "The film's is the crystal's, plus the mean change in each middle cation's offset from the centre of the 5 anions that are its nearest in the unstrained crystal.", "that_shift_in_the_middle_along_the_crystal's_as_percent_of_it": 99}, "levels_eV": {"the_top's_vacuum_over_the_bottom's": {"r²SCAN+rVV10": -0.11, "r²SCAN": -0.12, "PBEsol": -0.08, "LDA": -0.11}, "a_triplet's_energy_over_this_state_in_r²SCAN+rVV10": "about 0.8. "}, "r²SCAN+rVV10_structure": {"about": "Coordinations are Hoppe's effective ones, with their weighted bond lengths. An anion's charge is Bader's, with its hydrogens'. A face's anions are those down to 1.2 Å under its outer layer of cations.", "space_group_within_0.05_A": "Cm", "its_cut_leaves_two_like_faces": false, "the_crystal": {"coordination": 4.0, "bond_A": 1.888, "bader_charge_e": 2.42, "anions": ["8 N on 4 cations at 1.89 Å, -2.42 e"]}, "layers_of_cations_from_the_top": {"coordination": [3.7, 3.9, 4.0, 4.0, 4.0, 3.1], "bond_A": [1.898, 1.891, 1.887, 1.887, 1.882, 1.817], "bader_charge_e": [2.37, 2.41, 2.42, 2.42, 2.42, 2.29]}, "spacings_between_them_A": [2.479, 2.484, 2.483, 2.484, 2.459], "their_changes_from_the_crystal's_percent": [-0.2, 0.0, -0.1, 0.0, -1.1], "each_face's_anions_and_any_foreign_ones_inside": {"top": ["1 N on 3 cations at 1.91 Å, -2.11 e", "4 N on 4 cations at 1.91 Å, -2.40 e"], "bottom": ["3 N on 3 cations at 1.79 Å, -2.31 e"]}, "cell_A": [[6.203, 0.0, 0.0], [3.102, 5.372, 0.0], [0.0, 0.0, 28.1]], "fractional_positions": {"N": "0.5007 0.5009 0.7514; 0.8340 0.8342 0.7001; 0.3318 0.3321 0.6830; 0.8380 0.3321 0.6829; 0.3319 0.8382 0.6829; 0.6706 0.6709 0.5981; 0.6704 0.1608 0.5981; 0.1606 0.6707 0.5981; 0.1673 0.1676 0.5978; 0.3342 0.8334 0.5102; 0.8332 0.3344 0.5102; 0.3343 0.3345 0.5098; 0.8340 0.8342 0.5088; 0.6669 0.6671 0.4219; 0.1665 0.1667 0.4215; 0.1671 0.6684 0.4211; 0.6683 0.1673 0.4211; 0.3337 0.3338 0.3346; 0.8314 0.8315 0.3335; 0.3385 0.8318 0.3333; 0.8317 0.3387 0.3333; 0.6628 0.1693 0.2488; 0.1692 0.6629 0.2488; 0.1693 0.1694 0.2486", "Al": "0.6473 0.2076 0.7132; 0.2074 0.6475 0.7132; 0.6473 0.6475 0.7132; 0.1672 0.1674 0.6888; 0.8339 0.8341 0.6256; 0.3366 0.3368 0.6167; 0.8286 0.3368 0.6166; 0.3366 0.8288 0.6166; 0.6693 0.6695 0.5306; 0.6689 0.1637 0.5306; 0.1634 0.6691 0.5306; 0.1674 0.1676 0.5302; 0.8338 0.3334 0.4425; 0.3332 0.8339 0.4425; 0.8343 0.8344 0.4418; 0.3341 0.3343 0.4418; 0.6670 0.6671 0.3549; 0.1696 0.1697 0.3535; 0.1699 0.6623 0.3533; 0.6622 0.1700 0.3533; 0.8549 0.8549 0.2669; 0.2914 0.8552 0.2668; 0.8551 0.2915 0.2668; 0.3337 0.3338 0.2646"}}, "notes_on_the_results": {"doubts": ["The gap of the film is closed in r²SCAN+rVV10, so electrons may have moved between its faces or into empty states. Its k-mesh is then too coarse, so its energies and the vacuum's step are unsure, and no band edge is given.", "The bare film that its change counts from is only metastable, 0.69 J/m² over one that has left the phase, in r²SCAN+rVV10."]}, "run_times": ["a crystal's r²SCAN+rVV10 relaxation in VASP, with steps from PET-MAD (4 atoms): 162 s on 8 vCPUs (AMD EPYC).", "a search of the faces with the learned potential PET-MAD, 5 runs (12 to 48 atoms): 166 to 740 s each on 16 vCPUs (AMD EPYC, Intel Xeon).", "a film's r²SCAN+rVV10 relaxation in VASP, with steps from PET-MAD (48 atoms): 1,108 s on 16 vCPUs (AMD EPYC).", "relaxations with the learned potential PET-MAD (48 atoms): 34 s on 8 vCPUs (Intel Xeon).", "a film's single points in VASP, in r²SCAN+rVV10, r²SCAN, PBEsol and the LDA, with Bader's charges by critic2 (48 atoms): 1,345 s on 16 vCPUs (AMD EPYC).", "a film's r²SCAN+rVV10 single point in VASP, as a triplet (48 atoms): 1,487 s on 16 vCPUs (AMD EPYC).", "a crystal's single points in VASP, in r²SCAN+rVV10, r²SCAN, PBEsol and the LDA, with Bader's charges by critic2, 3 runs (4 to 16 atoms): 78 to 229 s each on 8 vCPUs (AMD EPYC).", "a film's r²SCAN+rVV10 relaxation in VASP, with steps from PET-MAD, 2 runs (12 atoms): 295 to 1,958 s each on 8 vCPUs (AMD EPYC).", "a film's single points in VASP, in r²SCAN+rVV10, r²SCAN, PBEsol and the LDA, with Bader's charges by critic2 (12 atoms): 979 s on 8 vCPUs (AMD EPYC).", "a film's r²SCAN+rVV10 single point in VASP, as a triplet (12 atoms): 852 s on 8 vCPUs (AMD EPYC).", "a crystal's one-shot HSE06 single point in VASP, after one in r²SCAN+rVV10, 2 runs (4 to 16 atoms): 73 to 93 s each on 8 vCPUs (AMD EPYC)."]}